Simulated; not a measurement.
{"formula": "LaYSb", "space_group": "I4/mmm", "property": "Mössbauer parameters", "of": {"nucleus": "121Sb"}, "method": {"name": "r²SCAN+rVV10", "program": "dft", "known_error": "In our tests its isomer shifts missed 16 measured ones by 0.5 mm/s on average, and its quadrupole couplings missed 83 measured ones of various elements, three of them Sb's, by 10% in the median."}, "notes": ["The parameters are for atoms at rest. Velocities are for the γ ray of 37.13 keV. The coupling is eQVzz, for the ground level's tabulated quadrupole moment Q of −543 mb (Stone, IAEA, INDC(NDS)-0833, 2021).", "The hyperfine field rests on the calculated magnetic order, leaves out its orbital and dipolar parts, and isn't given as a value. At Sb in Pd₂MnSb it was 15% too large (Phys. Rev. C 13, OSTI 7362589).", "The isomer shift is against InSb, from the density at the nucleus by a straight line that is fitted to the measured shifts of 16 sites. In our tests that line put InSb itself at +0.47 mm/s, and not at zero. How well it ranks similar crystals hasn't been tested.", "Spin–orbit coupling is left out, which can move the gradients at and beside Sb. In our tests it moved some heavy elements' by next to nothing, and Bi's in Bi₂Se₃ by over half.", "The gradients are those of the magnetic state, whose order, uneven filling of the orbitals or slight distortion can give a site a gradient or an asymmetry that the structure's symmetry forbids.", "The remaining notes are on the crystal's structure and ground state.", "r²SCAN+rVV10 can give a metal moments that are too large, or that the real one lacks, and can choose the wrong order."], "structure": {"cell": {"a": 4.608, "c": 17.597}, "sites": [["La", "4e", 0, 0, 0.1789], ["Y", "4c", 0, 0.5, 0], ["Sb", "4e", 0, 0, 0.3714]], "relaxed_in": "r²SCAN+rVV10", "starting_structure": "a guess, made by putting other elements into another crystal's structure, and relaxing or resizing it with learned potentials"}, "values": {"sites": {"Sb": {"isomer_shift_mm_per_s": 1.65, "quadrupole_coupling_mm_per_s": -0.33, "Vzz_1e21_V_per_m2": 0.76, "asymmetry": 0, "Vzz_axis": "along c (towards a neighbouring La)", "contact_hyperfine_field_T": null}}}, "ground_state": {"method": "r²SCAN+rVV10", "program": "dft", "energy_above_hull_meV_per_atom": 2, "magnetic_order": "ferromagnetic"}, "notes_on_the_results": {"notes": ["At Sb the calculation gives a contact hyperfine field of −5.6 T, counted as positive along the crystal's net spin moment.", "By Löwdin's projections, Sb's valence shell holds 1.50 s and 3.85 p electrons, of which the p orbital along the axis of Vzz holds 1.29 electrons, and the two across it 1.28 each on average. These counts move charge from anions to cations, so they compare only between sites with like neighbours, and to about 0.03 electron. In our tests an imbalance of under 0.2 electron followed the gradient poorly. In a few test crystals an s electron was worth about −19 mm/s of shift, and a p electron +1."]}, "run_times": {"this_property": ["r²SCAN+rVV10 single point with electric field gradients, 2 runs (6 atoms, spin-polarised): 39 s (1,125 k-points) and 53 s (2,352 k-points) on 16 vCPUs (AMD EPYC).", "r²SCAN+rVV10 single point (6 atoms, 512 k-points, spin-polarised): 84 s on 4 vCPUs (AMD EPYC).", "Together these used 30 vCPU-minutes."]}}